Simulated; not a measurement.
{"formula": "Mg6ZnIn", "space_group": "P4/mmm", "property": "plasma frequency and Fermi velocity", "method": {"name": "r²SCAN", "program": "The DFT code and BoltzTraP2 26.3.1", "known_error": "In our tests on 28 metals, its plasma frequencies missed the measured ones by 13% in the median and were mostly too high, most of all in the magnets Fe and FeSn, at 1.7 and 2.6 times the measured."}, "notes": ["BoltzTraP2 interpolated the bands from 792 irreducible k-points. The sums over the Fermi surface are at 300 K, without spin–orbit coupling. The plasma frequency is Drude's, unscreened. All electrons are taken to have one mean free path λ, which isn't calculated. Correlations that make electrons heavier are left out."], "values": {"plasma_frequency_eV": 7.71, "rms_fermi_velocity_1e5_m_per_s": 11.4, "resistivity_times_mean_free_path_1e-16_ohm_m2": 9.71, "lowest_plasma_frequency_eV": 7.55, "highest_plasma_frequency_eV": 7.79, "resistivity_times_mean_free_path_along_best_axis_1e-16_ohm_m2": 9.46, "resistivity_times_mean_free_path_along_worst_axis_1e-16_ohm_m2": 10.3}, "structure": {"cell": {"a": 4.383, "c": 8.746}, "sites": [["Mg", "1a", 0, 0, 0], ["Mg", "1b", 0, 0, 0.5], ["Mg", "4i", 0, 0.5, 0.2393], ["Zn", "1c", 0.5, 0.5, 0], ["In", "1d", 0.5, 0.5, 0.5]], "relaxed_in": "r²SCAN", "starting_structure": "a calculated one from the Alexandria database"}, "ground_state": {"method": "r²SCAN", "program": "dft", "energy_above_hull_meV_per_atom": 34, "magnetic_order": "none"}, "notes_on_the_results": {"notes": ["The plasma frequency is 7.79 eV in the ab plane and 7.55 along c, with a root mean square of 7.71. On their own k-mesh, these sums have 0.37 states per eV and atom at the Fermi level.", "The resistivity times λ is 9.46 × 10⁻¹⁶ Ω m² in the ab plane and 10.3 along c, with a harmonic mean of 9.71."]}, "run_times": {"this_property": ["r²SCAN single point with band energies, 2 runs (8 atoms, 294 k-points): 16 s (bands at 126 k-points) and 17 s (bands at 56 k-points) on 4 vCPUs (Intel Xeon).", "r²SCAN single point with band energies, 5 runs (8 atoms, 294 k-points): from 5 s (bands at 312 k-points) to 25 s (bands at 792 k-points) on 16 vCPUs, summing to 62 s.", "BoltzTraP2, band interpolation and Boltzmann transport, 4 runs (8 atoms): from 15 s (6 bands, 56 irreducible k-points) to 22 s (8 bands, 792 irreducible k-points) on 4 vCPUs (AMD EPYC), summing to 72 s.", "Together these used 24 vCPU-minutes."]}}